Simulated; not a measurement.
{"formula": "C26H22N4O2", "space_group": "P-1", "property": "relaxed structure and formation energy", "method": {"name": "r²SCAN+rVV10", "program": "dft", "known_error": "On molecular and organic crystals with hydrogen in our tests, none with a Hubbard U, it put 14 formation energies 0.1 eV per atom below their measured enthalpies, and made volumes 5% too small, on average. Its competing phases and elements may have used any of our builds. Put on one zero, their energies agreed within 0.13 meV per atom in nine of ten, but about one magnetic run in fifty ended in another state."}, "notes": ["The hull is built from a list of measured and predicted phases of these elements, in the same method. Most of those were relaxed by a learned potential and then loosely by DFT, which in a few left the potential's cell as it was.", "The formation energy leaves out zero-point energy, which matters with so much hydrogen.", "The cohesive energy is relative to free atoms, and not to free molecules.", "An organic compound can lie far above the hull and still keep, since its bonds change only over high barriers.", "The groups are judged by their atoms' distances, and leave out bonds to metals.", "A label such as C1 counts that element's sites, in the structure's order.", "The formation energy is relative to graphite, H₂ molecules, O₂ molecules and N₂ molecules.", "Our list of phases has no other structure of this formula, so none was compared.", "In a crystal of molecules, the gap in r²SCAN+rVV10 was typically 35 to 45% narrower than by G₀W₀ in our tests."], "structure": {"cell": {"a": 7.784, "b": 8.266, "c": 9.043, "alpha": 111.02, "beta": 109.57, "gamma": 95.57}, "sites": [["C", "2i", 0.033, 0.2215, 0.4714], ["C", "2i", 0.0622, 0.3497, 0.0139], ["C", "2i", 0.1181, 0.0976, 0.3895], ["C", "2i", 0.1271, 0.3212, 0.6496], ["C", "2i", 0.1266, 0.6658, 0.0803], ["C", "2i", 0.1518, 0.7598, 0.6273], ["C", "2i", 0.1883, 0.5177, 0.0943], ["C", "2i", 0.2147, 0.8078, 0.8048], ["C", "2i", 0.2736, 0.699, 0.5479], ["C", "2i", 0.2888, 0.0791, 0.4875], ["C", "2i", 0.2975, 0.2922, 0.7355], ["C", "2i", 0.3934, 0.7966, 0.8938], ["C", "2i", 0.4507, 0.6952, 0.648], ["H", "2i", 0.0507, 0.0136, 0.252], ["H", "2i", 0.0711, 0.421, 0.7221], ["H", "2i", 0.1256, 0.8531, 0.8731], ["H", "2i", 0.2264, 0.7951, 0.144], ["H", "2i", 0.2566, 0.2273, 0.08], ["H", "2i", 0.2343, 0.6615, 0.4111], ["H", "2i", 0.3356, 0.5335, 0.1686], ["H", "2i", 0.3559, 0.9826, 0.4252], ["H", "2i", 0.3714, 0.3686, 0.8743], ["H", "2i", 0.4461, 0.8335, 0.032], ["H", "2i", 0.4492, 0.3451, 0.409], ["O", "2i", 0.1153, 0.2014, 0.0235], ["N", "2i", 0.3798, 0.1738, 0.6582], ["N", "2i", 0.4884, 0.256, 0.1817]], "relaxed_in": "r²SCAN+rVV10", "before_relaxation": {"source": "a measured one from the Crystallography Open Database", "space_group": "P-1", "cell": {"a": 7.82, "b": 8.619, "c": 9.201, "alpha": 111.9, "beta": 109.85, "gamma": 94.66}, "sites": [["C", "2i", 0.0315, 0.2198, 0.4684], ["C", "2i", 0.0583, 0.3541, 0.0122], ["C", "2i", 0.1146, 0.0958, 0.389], ["C", "2i", 0.1276, 0.3216, 0.6428], ["C", "2i", 0.1284, 0.6572, 0.081], ["C", "2i", 0.1551, 0.7631, 0.6305], ["C", "2i", 0.1858, 0.5131, 0.0932], ["C", "2i", 0.217, 0.8081, 0.8047], ["C", "2i", 0.2767, 0.7057, 0.552], ["C", "2i", 0.2857, 0.0807, 0.4866], ["C", "2i", 0.2979, 0.2954, 0.7283], ["C", "2i", 0.3954, 0.7968, 0.8925], ["C", "2i", 0.4525, 0.6999, 0.6504], ["H", "2i", 0.0546, 0.0232, 0.27], ["H", "2i", 0.077, 0.408, 0.7025], ["H", "2i", 0.138, 0.846, 0.8629], ["H", "2i", 0.2171, 0.7647, 0.1367], ["H", "2i", 0.233, 0.228, 0.072], ["H", "2i", 0.2392, 0.671, 0.4327], ["H", "2i", 0.3135, 0.5227, 0.1575], ["H", "2i", 0.3402, 0.9957, 0.4305], ["H", "2i", 0.361, 0.3659, 0.8475], ["H", "2i", 0.4355, 0.8271, 0.0113], ["H", "2i", 0.4657, 0.3386, 0.4045], ["O", "2i", 0.1075, 0.2083, 0.0202], ["N", "2i", 0.3799, 0.1774, 0.6545], ["N", "2i", 0.4861, 0.2546, 0.1817]]}}, "values": {"formation_energy_eV_per_atom": -0.062, "energy_above_hull_meV_per_atom": 203, "cohesive_energy_eV_per_atom": 5.19, "band_gap_eV": 2.0, "gap_is_direct": true, "least_direct_gap_eV": 2.0, "density_g_per_cm3": 1.41, "volume_Å3_per_atom": 9.18, "magnetic_order": "none", "covalent_groups_of_non_metals_per_formula_unit": {"C10H8N2": 2, "C6H6O2": 1}, "dimensions_of_bonding": 0, "is_polar": false, "nearest_neighbours_Å": {"H–O": 1.01, "C–H": 1.08, "C–N": 1.34, "C–O": 1.35, "C–C": 1.38}, "neighbours": {"C1 and C6": "3 C at 1.40 to 1.47 Å", "C2": "1 O at 1.35 Å and 2 C at 1.40 Å", "C3, C4, C5, C7, C8 and C9": "1 H at 1.08 Å and 2 C at 1.38 to 1.40 Å (C–C–C 119 to 121°)", "C10, C11, C12 and C13": "1 H at 1.09 Å, 1 N at 1.34 Å and 1 C at 1.38 to 1.39 Å (N–C–C 123 to 124°)", "H1, H2, H3, H4, H6, H7, H8, H9, H10 and H11": "1 C at 1.08 to 1.09 Å", "H5": "1 O at 1.01 Å, facing 1 N at 1.68 Å (O–H···N 175°)", "O": "1 H at 1.01 Å and 1 C at 1.35 Å", "N1 and N2": "2 C at 1.34 Å (117 to 118° apart)"}, "lowest_mixture_of_other_formulas": [{"formula": "C", "share_of_atoms": 0.454}, {"formula": "NH3·H2O", "space_group": "Pbca", "share_of_atoms": 0.259, "formation_energy_eV_per_atom": -0.675}, {"formula": "NH3", "space_group": "P2_13", "share_of_atoms": 0.148, "formation_energy_eV_per_atom": -0.365, "structure_is_from": "the Materials Project"}, {"formula": "CH4", "space_group": "I-43m", "share_of_atoms": 0.139, "formation_energy_eV_per_atom": -0.258, "structure_is_from": "the Materials Project"}], "energy_above_that_mixture_meV_per_atom": 203}, "measured": ["Measured at 150 K: a = 7.820 Å, b = 8.619 Å, c = 9.201 Å, α = 111.90°, β = 109.85° and γ = 94.66° (Oswald et al., Acta Crystallographica B, 2005; COD 2100233). The relaxed volume is 5.7% smaller. In the measured cell, the relaxed fractional coordinates put every atom but H within 0.10 Å of its measured place, and every H within 0.25 Å. A measured place of H is often rough, above all where it was found with X-rays, which hardly see H and put it too near the atom that it is bonded to."], "notes_on_the_results": {"notes": ["DFT reaches this structure both by itself and after a learned potential has taken the relaxation's first steps. No distortion of lower symmetry was looked for, except any that an order of spins or orbitals brings, so the crystal may be unstable against one.", "Its volume ends 6% smaller than in the measured structure from which it began. The calculation leaves out thermal and zero-point expansion.", "The strongest bonds, judged by their lengths, form separate C₁₀H₈N₂ and C₆H₆O₂ groups, and the shortest contact between those is H–N at 1.68 Å. Between atoms other than H it is O–N at 2.68 Å.", "No moments survive from a start with parallel spins.", "The band gap is direct, at the zone-boundary point k = (0.5, 0.5, −0.5). The valence bands are as high at a point near k = (0.38, 0.32, −0.67), to within 0.01 eV. Here k is in the reciprocal axes of the conventional cell."]}, "run_times": {"relaxation_and_ground_state": ["The learned potential PET-MAD, first guess at the structure, which DFT may not use (54 atoms): 40 s on 4 vCPUs (AMD EPYC).", "r²SCAN+rVV10 single point, 2 runs (54 atoms, 3×3×3 k-mesh, spin-polarised): 14 to 15 s each on 16 vCPUs (AMD EPYC).", "r²SCAN+rVV10 relaxation, 4 runs (54 atoms): from 12 s (3×3×3 k-mesh, 2 steps) to 34 s (96 k-points, 2 steps) on 16 vCPUs (AMD EPYC), summing to 91 s.", "r²SCAN+rVV10 single point with band energies, 3 runs (54 atoms, 3×3×3 k-mesh): from 13 s (bands at 30 k-points) to 19 s (bands at 126 k-points) on 16 vCPUs (AMD EPYC), summing to 46 s.", "Together these used 47 vCPU-minutes."]}}